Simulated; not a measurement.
{"formula": "La2MgAu4Sn3", "space_group": "P-4m2", "property": "Mössbauer parameters", "of": {"nucleus": "119Sn"}, "method": {"name": "r²SCAN", "program": "dft", "known_error": "In our tests its isomer shifts missed 27 measured ones by 0.12 mm/s on average, and its splittings were typically a quarter off, and too large for tin(II)."}, "notes": ["The parameters are for atoms at rest. Velocities are for the γ ray of 23.87 keV. The splitting has the sign of eQVzz, for the excited level's tabulated quadrupole moment Q of −132 mb (Stone, IAEA, INDC(NDS)-0833, 2021). A site's number counts its element's sites in the structure's order.", "The isomer shift is against CaSnO₃ or SnO₂, from the density at the nucleus by a straight line that is fitted to the measured shifts of 27 sites. How well it ranks similar crystals hasn't been tested.", "Spin–orbit coupling is left out, which can move the gradients at and beside Au and Sn. In our tests it moved some heavy elements' by next to nothing, and Bi's in Bi₂Se₃ by over half.", "Where the asymmetry is near 1, the signs and Vzz's axis say little."], "values": {"sites": {"Sn1": {"isomer_shift_mm_per_s": 1.64, "quadrupole_splitting_mm_per_s": 0.15, "Vzz_1e21_V_per_m2": -1.86, "asymmetry": 0, "Vzz_axis": "along c"}, "Sn2": {"isomer_shift_mm_per_s": 1.73, "quadrupole_splitting_mm_per_s": -0.33, "Vzz_1e21_V_per_m2": 3.6, "asymmetry": 0.83, "Vzz_axis": "along c (towards a neighbouring Au)"}}, "mean_isomer_shift_mm_per_s": 1.7}, "structure": {"cell": {"a": 4.585, "c": 11.362}, "sites": [["La", "2g", 0, 0.5, 0.2649], ["Mg", "1a", 0, 0, 0], ["Au", "1c", 0.5, 0.5, 0.5], ["Au", "1d", 0, 0, 0.5], ["Au", "2g", 0, 0.5, 0.8681], ["Sn", "1b", 0.5, 0.5, 0], ["Sn", "2g", 0, 0.5, 0.6353]], "relaxed_in": "r²SCAN", "starting_structure": "a calculated one from the Alexandria database"}, "ground_state": {"method": "r²SCAN", "program": "dft", "energy_above_hull_meV_per_atom": 15, "magnetic_order": "none"}, "notes_on_the_results": {"notes": ["At Sn1, a coarser mesh of k-points changes the quadrupole splitting by 0.01 mm/s.", "By Löwdin's projections, Sn1's valence shell holds 1.55 s and 3.43 p electrons, of which the p orbital along the axis of Vzz holds 1.10 electrons, and the two across it 1.16 each on average; Sn2's valence shell holds 1.47 s and 3.17 p electrons, of which the p orbital along the axis of Vzz holds 1.03 electrons, and the two across it 1.07 each on average. These counts move charge from anions to cations, so they compare only between sites with like neighbours, and to about 0.03 electron. In our tests an imbalance of under 0.2 electron followed the gradient poorly. In a few test crystals an s electron was worth about +3.6 mm/s of shift, and a p electron −0.4."]}, "run_times": {"this_property": ["r²SCAN single point with electric field gradients (10 atoms, 1,620 k-points): 22 s on 16 vCPUs (AMD EPYC).", "r²SCAN single point with electric field gradients (10 atoms, 768 k-points): 51 s on 4 vCPUs (AMD EPYC).", "r²SCAN single point (10 atoms, 384 k-points): 44 s on 4 vCPUs (AMD EPYC).", "Together these used 12 vCPU-minutes."]}}